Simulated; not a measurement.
{"formula": "MgTiIn2", "space_group": "P4/mmm", "property": "magnetic moments under pressure", "method": {"name": "r²SCAN, from cells of slightly less and more volume with the shape and atoms relaxed, at 0 K", "program": "dft", "known_error": "In our tests of r²SCAN on three strongly magnetic metals, the net moment's fall with pressure was within 12% of the measured one in two of them, but three times too small in YFe₂, and in 29 crystals whose d ln m/d ln V was 1 or more, another meta-GGA found no magnetic order in half, and typically differed by a factor of two in the rest."}, "notes": ["The remaining notes are on the crystal's structure and ground state.", "r²SCAN can give a metal moments that are too large, or that the real one lacks, and can choose the wrong order."], "caution": "Some of these results are doubtful; see the notes after them.", "structure": {"cell": {"a": 3.058, "c": 8.869}, "sites": [["Mg", "1a", 0, 0, 0], ["Ti", "1b", 0, 0, 0.5], ["In", "2h", 0.5, 0.5, 0.2604]], "relaxed_in": "r²SCAN", "starting_structure": "a calculated one from the Alexandria database"}, "values": {"log_moment_slope_with_log_volume": 2.38, "hydrostatic_bulk_modulus_GPa": 66.7}, "ground_state": {"method": "r²SCAN", "program": "dft", "energy_above_hull_meV_per_atom": 67, "magnetic_order": "antiferromagnetic"}, "notes_on_the_results": {"notes": ["With 2% less and more volume (steps of 0.02 in ln V), and the shape and atoms relaxed, in the same magnetic order, the pressure changes by +1.39 and −1.28 GPa, which is a bulk modulus of 66.7 GPa. Each 1% of volume changes a by 0.32% and c by 0.36%.", "The integral of the spin density's size, which is 0.34 μB per atom, changes by −5.04% when squeezed and by +4.46% when stretched, so d ln m/d ln V is 2.38.", "In this method a strain lowers the structure's energy, so it is mechanically unstable, and these results are for it with its symmetry kept.", "The remaining notes are on the crystal's structure and ground state.", "The crystal lies 67 meV per atom above another structure of this formula, one from Alexandria in space group P4/mmm too but with its atoms arranged differently."]}, "run_times": {"this_property": ["r²SCAN relaxation in a fixed cell, 8 runs (8 atoms, 528 k-points, spin-polarised): from 15 s (1 step) to 33 s (3 steps) on 16 vCPUs (Intel Xeon), summing to 3.0 min."]}}